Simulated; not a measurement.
{"formula": "BiHg4S2Cl5", "space_group": "P2_1", "property": "refractive index and optical absorption", "method": {"name": "r²SCAN with spin–orbit coupling, by independent particles, with the shift that would give HSE06's gap without the coupling, and without excitons, local fields or phonons", "program": "dft", "known_error": "In our tests it missed 15 measured gaps of compounds of Tl, Pb or Bi by 0.4 eV on average, mostly too low, and eight refractive indices were 4% too high."}, "notes": ["Each transition is smeared by 0.1 eV, which limits how well an onset is placed.", "The remaining notes are on the crystal's structure and ground state.", "Without spin–orbit coupling, the gap in r²SCAN+rVV10 of a compound of Pb, Bi or Po can be far wider than the real one, as it is in PbTe and Bi₂Te₃.", "With spin–orbit coupling a gap in r²SCAN+rVV10 is usually too narrow, so it needn't be nearer the real one than the gap without."], "caution": "The crystal's structure or ground state is in some doubt; see the notes after the results.", "values": {"refractive_index_at_long_wavelengths": 2.31, "electronic_permittivity": 5.31, "refractive_index_at_589_nm": 2.48, "refractive_index_at_589_nm_by_polarisation": {"at 7° from a": 2.41, "along b": 2.42, "nearly perpendicular to the ab plane": 2.6}, "birefringence_at_long_wavelengths": 0.155, "birefringence_at_589_nm": 0.193, "abbe_number": null, "onset_of_direct_absorption_at_1_per_μm_eV": 2.67, "onset_above_band_gap_eV": 0.0, "onset_of_direct_absorption_at_10_per_μm_eV": 3.54, "direct_absorption_at_589_nm_per_μm": 0, "efficiency_of_an_ideal_solar_cell_0.5_μm_thick_by_direct_absorption_percent": 9.2}, "structure": {"cell": {"a": 7.999, "b": 10.413, "c": 8.72, "beta": 112.01}, "sites": [["Bi", "2a", 0.0024, 0, 0.0097], ["Hg", "2a", -0.0009, 0.2462, 0.5245], ["Hg", "2a", 0.3118, 0.0002, 0.5176], ["Hg", "2a", 0.4259, 0.748, 0.8246], ["Hg", "2a", 0.4497, 0.2402, 0.8572], ["S", "2a", 0.3107, 0.7686, 0.518], ["S", "2a", 0.3044, 0.2293, 0.5517], ["Cl", "2a", 0.0225, 0.2504, 0.9244], ["Cl", "2a", 0.0913, 0.9557, 0.7512], ["Cl", "2a", 0.1068, 0.5256, 0.7269], ["Cl", "2a", 0.3416, 0.4968, 0.1911], ["Cl", "2a", 0.3646, -0.0004, 0.2046]], "relaxed_in": "r²SCAN+rVV10", "starting_structure": "a calculated one from the Materials Project"}, "ground_state": {"method": "r²SCAN+rVV10", "program": "dft", "energy_above_hull_meV_per_atom": 0, "magnetic_order": "none"}, "notes_on_the_results": {"notes": ["Every transition is moved up by 0.40 eV, which without the coupling would make the least direct gap 3.28 eV, as in HSE06. The coupling narrows r²SCAN's least direct gap by 0.61 eV, to 2.27 eV, which the shift makes 2.67 eV. The band gap is taken as 2.67 eV too, since the change in r²SCAN's would leave the one in HSE06 at 2.71 eV, above that direct gap.", "The polarisations' onsets lie close together: their spread, from where one reaches 1 per μm to where all do, is 0.02 eV.", "Up to 10 eV, the mean ε₂, smoothed by 0.1 eV, has peaks of 1.5 at 3.0 eV and 7.0 at 4.4 eV.", "The mean index rises by 0.2171 from 656 to 486 nm, for an Abbe number of 6.8, which doesn't count, since the crystal absorbs at or near those wavelengths.", "Sunlight (AM1.5G) offers 4.3 mA/cm² above the band gap of 2.67 eV, of which a film 500 nm thick on a mirror, with no reflection at its front, absorbs 4.2. With only the radiative loss of a perfect absorber with that gap, a film's efficiency would be 9.2%.", "Without the coupling, by the same functional and shift, absorption would reach 1 per μm at 3.34 eV, which is 0.08 eV above its band gap of 3.26 eV; the spread between polarisations would be 0.37 eV; the index at 589 nm would be 2.41; the Abbe number would be 12.0; a film's efficiency would be 2.1%.", "The remaining notes are on the crystal's structure and ground state.", "The ground state's band edges weren't searched for again with spin–orbit coupling, so its gap with that may be too wide."]}, "run_times": {"this_property": ["r²SCAN single point (24 atoms, 16 k-points): 21 s on 4 vCPUs (AMD EPYC).", "r²SCAN single point (24 atoms, 60 k-points): 26 s on 16 vCPUs (AMD EPYC).", "r²SCAN single point with band energies, 3 runs (24 atoms, 16 k-points): from 14 s (bands at 9 k-points) to 30 s (bands at 68 k-points) on 16 vCPUs, summing to 70 s.", "HSE06 single point with band energies (24 atoms, 20 k-points, bands at 8 k-points): 70 s on 32 vCPUs (AMD EPYC).", "r²SCAN+SOC single point with band energies (24 atoms, 16 k-points, with a search for the band edges over many further k-points): 93 s on 16 vCPUs (AMD EPYC).", "r²SCAN+SOC single point with independent-particle optics (24 atoms, 24 k-points, 192-point k-mesh for the optics, 524 bands): 16 min on 16 vCPUs (AMD EPYC).", "r²SCAN single point with independent-particle optics (24 atoms, 24 k-points, 192-point k-mesh for the optics, 262 bands): 2.2 min on 16 vCPUs (AMD EPYC).", "r²SCAN single point with independent-particle optics (24 atoms, 24 k-points, 262 bands, k·p interpolation between the k-points): 2.4 min on 4 vCPUs (AMD EPYC).", "Together these used 6.6 vCPU-hours."]}}